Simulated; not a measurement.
{"formula": "C12H15NO4", "space_group": "P-1", "property": "Bader charges", "method": {"name": "r²SCAN+rVV10, with Bader's analysis of the density", "program": "our DFT code", "known_error": "In our tests on over 100 crystals, our DFT code's and VASP's mean charges of an element differed by 0.01 e in the median, and by about 0.3 e at most, in perchlorates, where our DFT code's match a calculation with all the electrons."}, "notes": ["Sites are numbered by element in the order of the structure's list, and are given only where an element's atoms differ by 0.05 e or more.", "A Bader charge is not an oxidation state: in a salt it's usually smaller, and in an alloy it also counts how the atoms share the space.", "Our own script averages the atoms' charges, and gives any maximum of the density on a bond between two like atoms of a non-metal or metalloid to those atoms."], "caution": "The crystal's structure or ground state is in some doubt; see the notes after the results.", "structure": {"cell": {"a": 6.493, "b": 9.259, "c": 9.523, "alpha": 107.45, "beta": 91.68, "gamma": 96.9}, "sites": [["C", "2i", 0.0162, 0.0238, 0.2883], ["C", "2i", 0.2197, 0.0094, 0.7167], ["C", "2i", 0.2468, 0.451, 0.0343], ["C", "2i", 0.2538, 0.3012, 0.9366], ["C", "2i", 0.2572, 0.5795, 0.9816], ["C", "2i", 0.2567, 0.1619, 0.9865], ["C", "2i", 0.2635, 0.2858, 0.7873], ["C", "2i", 0.2668, 0.5563, 0.8308], ["C", "2i", 0.2675, 0.4126, 0.7328], ["C", "2i", 0.269, 0.389, 0.5713], ["C", "2i", 0.3083, 0.8893, 0.5971], ["C", "2i", 0.3228, 0.0283, 0.8675], ["H", "2i", 0.0613, 0.13, 0.2629], ["H", "2i", 0.081, 0.9324, 0.2084], ["H", "2i", 0.0835, 0.037, 0.3985], ["H", "2i", 0.1025, 0.1307, 0.0206], ["H", "2i", 0.1257, 0.3185, 0.5151], ["H", "2i", 0.2538, 0.7139, 0.1704], ["H", "2i", 0.2433, 0.8822, 0.4879], ["H", "2i", 0.2692, 0.6547, 0.7915], ["H", "2i", 0.2692, 0.7771, 0.6122], ["H", "2i", 0.2809, 0.4968, 0.5463], ["H", "2i", 0.2839, 0.9233, 0.897], ["H", "2i", 0.3608, 0.1889, 0.0857], ["H", "2i", 0.3967, 0.3275, 0.5246], ["H", "2i", 0.4772, 0.9153, 0.6001], ["H", "2i", 0.4912, 0.0457, 0.8606], ["O", "2i", 0.1822, 0.3678, 0.2357], ["O", "2i", 0.243, 0.6109, 0.2734], ["O", "2i", 0.2529, 0.7221, 0.068], ["O", "2i", 0.2741, 0.1512, 0.6811], ["N", "2i", 0.2236, 0.4757, 0.1872]], "relaxed_in": "r²SCAN+rVV10", "starting_structure": "a measured one from the Crystallography Open Database"}, "values": {"mean_charges_e": {"C": 0.17, "H": 0.07, "O": -0.85, "N": 0.26}, "charges_of_unlike_sites_e": {"C1": -0.04, "C2": 0.47, "C3": 0.32, "C4": 0.03, "C5": 0.62, "C6": 0.04, "C7": 0.54, "C8": 0.01, "C9": 0.02, "C10": 0.01, "C11": -0.01, "C12": 0.01, "H1": 0.04, "H2": 0.02, "H3": 0.02, "H4": 0.04, "H5": 0.06, "H6": 0.65, "H7": 0.03, "H8": 0.06, "H9": 0.01, "H10": 0.03, "H11": 0.02, "H12": 0.05, "H13": 0.05, "H14": 0.02, "H15": 0.03, "O1": -0.49, "O2": -0.56, "O3": -1.21, "O4": -1.14}, "mean_basin_volumes_Å3": {"C": 8.5, "H": 6.4, "O": 15.3, "N": 7.0}}, "ground_state": {"method": "r²SCAN+rVV10", "program": "our DFT code", "energy_above_hull_meV_per_atom": 257, "magnetic_order": "none"}, "notes_on_the_results": {"notes": ["The remaining notes are on the crystal's structure and ground state.", "Its volume ends 6% smaller than in the measured structure from which it began. The calculation leaves out thermal and zero-point expansion.", "In our tests on crystals of molecules, so narrow a gap in r²SCAN+rVV10 was typically 25 to 40% narrower than HSE06's, which may itself be too narrow."]}, "run_times": {"this_property": ["Our DFT code, r²SCAN+rVV10 single point with Bader charges (64 atoms, 72 k-points): 27 s on 16 vCPUs (AMD EPYC)."]}}